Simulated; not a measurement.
{"formula": "Nb2SiTe4", "space_group": "P2/m", "property": "optical response and colour of a metal", "method": {"name": "r²SCAN+rVV10", "program": "dft", "known_error": "In our tests on 21 metals, its reflectance near 633 nm missed the measured one by 4 percentage points in the median, but by 19 to 28 in copper, TiN and AuAl₂, and in an earlier test by 38 in VN."}, "notes": ["The spectrum is that of independent particles, without local fields or spin–orbit coupling. The free electrons' damping isn't calculated, but taken as 0.1 eV. The transitions between bands are smeared by 0.1 eV, and their lifetimes, which would smooth peaks and dips, are left out.", "A reflectance is a flat surface's at normal incidence, and the colour is that of its mirror reflection in daylight. They and ε are means over polarisations. The film is free-standing and has that mean ε, and the sunlight is AM1.5G. The sphere is far smaller than the wavelength, and a value for a range is a mean over photon energy. The dip is the lowest clear local minimum from 390 to 750 nm, and its place is only rough.", "Local fields would change ε most for light polarised perpendicular to its layers.", "The lowest plasmon is taken as the first energy at which ε₁ rises through zero with an ε₂ under 2, or under 5 if that zero is sharp. The strongest peak of energy loss can lie far higher. Over 8 eV ε₁ often grazes zero, so the plasmon can be many eV wide, and another zero could have counted. Its energy hasn't been tested against measurement."], "caution": "The crystal's structure or ground state is in some doubt; see the notes after the results.", "structure": {"cell": {"a": 6.962, "b": 3.544, "c": 7.65, "beta": 106.48}, "sites": [["Nb", "2m", 0.2966, 0, 0.9999], ["Si", "1b", 0, 0.5, 0], ["Te", "2m", 0.088, 0, 0.2816], ["Te", "2n", 0.4245, 0.5, 0.7569]], "relaxed_in": "r²SCAN+rVV10", "starting_structure": "a calculated one from the Alexandria database"}, "values": {"unscreened_plasma_energy_of_free_electrons_eV": 1.78, "least_unscreened_plasma_energy_over_polarisations_eV": 0.41, "polarisation_of_plasmon_and_onset": "in the direction in which the crystal conducts best", "lowest_plasmon_eV": 18.13, "interband_onset_eV": null, "reflectance_percent": {"450 nm": 40, "550 nm": 42, "633 nm": 42, "650 nm": 41}, "permittivity_at_633_nm": {"ε1": 14, "ε2": 11}, "dip_in_reflectance": {"wavelength_nm": 400, "reflectance_percent": 39}, "interband_ε2": {"0.5 eV": 2.7, "0.75 eV": 9.1, "1 eV": 12, "1.25 eV": 9.7, "1.5 eV": 8.0, "2 eV": 12, "3 eV": 12, "5 eV": 14}, "colour_CIELAB": {"L*": 70, "a*": 1, "b*": 2, "C*": 2}, "sunlight_absorbed_by_an_opaque_piece_percent": 59, "daylight_through_a_10_nm_film_percent": 32, "width_of_hyperbolic_range_eV": 0.07, "absorption_of_a_small_sphere_in_water_um2_per_um3": {"400 to 700 nm": 8.8, "700 to 1350 nm": 3.1}, "mean_interband_ε2_from_800_to_2500_nm": 9.1}, "ground_state": {"method": "r²SCAN+rVV10", "program": "dft", "energy_above_hull_meV_per_atom": 48, "magnetic_order": "none"}, "notes_on_the_results": {"notes": ["The free electrons' plasma energy is 1.78 eV (2.2 along b, 2.1 along a and 0.4 perpendicular to the ab plane). The plasmon is given for light polarised in the direction in which the crystal conducts best. That polarisation's ε₁ first rises through zero at 0.42 eV, but with an ε₂ of 12 that is too damped to count as a plasmon. The lowest zero that is sharp, or has little loss, is the plasmon at 18.13 eV.", "Up to 8 eV, the mean ε₂ of the transitions between bands has local peaks of 13 at 1.0 eV and 17 at 4.2 eV. For light polarised in the direction in which the crystal conducts best, the ε₂ of the transitions between bands is already over 1 at 0.3 eV, the lowest energy that is looked at, so no onset is given. A clear window, in which it stays under 1 just above the plasmon, is looked for only where the plasmon lies under 5 eV.", "At 633 nm, depending on the polarisation, the reflectance runs from 38 to 44%, a contrast of 6 points.", "The absorption of a small sphere of it in water has no strong, clear peak between 0.5 and 5 eV, but rises to 38 μm² per μm³ by 5 eV. The sphere's plasmon needs ε₁ near −3.5 and a small ε₂.", "From 0.3 eV, the lowest energy that is looked at, to 0.37 eV the crystal is hyperbolic: ε₁ is negative for one polarisation and positive for another, and in both larger in size than ε₂. The loss matters least at 0.30 eV, where ε is −24 + 15i along a and 10 + 1.5i perpendicular to the ab plane. Its upper end is set by the negative ε₁, and just beyond it ε is −7.8 + 7.8i along a.", "The remaining notes are on the crystal's structure and ground state.", "The crystal's relaxation began in space group P-1 with 7 atoms in the primitive cell, and ended within 0.03 Å of the higher symmetry of space group P2/m.", "The crystal lies 48 meV per atom above another structure of this formula, one from the Materials Project in space group P2_1/c."]}, "run_times": {"this_property": ["r²SCAN+rVV10 single point with independent-particle optics (7 atoms, 350 k-points, 175-point k-mesh for the optics, 109 bands, k·p interpolation between the k-points): 74 s on 16 vCPUs (Intel Xeon)."]}}